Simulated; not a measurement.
{"formula": "VP4O12", "space_group": "C2/c", "property": "orbital make-up of the electronic states", "method": {"name": "r²SCAN+U (U = 1 eV on V), with Löwdin's projections of the states", "program": "our DFT code", "known_error": "In our tests on eleven compounds of Cr to Ni, VASP's U, which acts on other orbitals than our DFT code's, gave the d states 1 to 9 points more of the valence edge, in one made the lowest empty state another band's, and moved the d states' centre up by up to 0.4 eV and the anion's p down by up to 0.6 in the five where those were compared, while another choice of orbitals often changes a share by 10 to 60% of itself."}, "notes": ["Our DFT code projects the states on free atoms' orbitals, made orthogonal by Löwdin's method, and our own script averages over energy, so counts and shares are approximate.", "A shell's centre is the mean energy of the middle 80% of its filled states, over all its element's atoms, and its marks are the means around their 10% and 90% points. Its count includes its share of the bonds, so a formally empty shell has one too.", "Energies are from the valence-band top, and states are counted down to −12 eV. A shell may have gaps between its marks, so its centre is a mean and needn't be a level. Weight in a distant band can pull a mark far out, and the centre too.", "The U lowers the filled states of the shell that it acts on and raises the empty ones, so these figures depend on its size.", "The shares of the highest filled and the lowest empty state are means over any states that are degenerate with them. Those within 0.3 eV can differ, since a flatter band nearby can outweigh that state.", "The rest of the states lies in shells that aren't named, such as most elements' outer s, or in no orbital, as between the atoms. Most metals' empty p shells aren't projected on, so their neighbours' counts and shares take in part of that weight.", "The remaining notes are on the crystal's structure and ground state.", "r²SCAN+U can choose the wrong magnetic order, or give one to a crystal that really has none.", "A U can give moments to a compound with one d electron that really has none, as it does the metal SrVO₃, and VO₂, whose ions really pair."], "caution": "Some of these results are doubtful; see the notes after them.", "values": {"filled_shells": {"V 3d": {"electrons_per_atom": 2.9, "centre_eV": -3.64, "lower_mark_eV": -7.4, "upper_mark_eV": 0.0}, "P 3p": {"electrons_per_atom": 1.1, "centre_eV": -6.36, "lower_mark_eV": -10.0, "upper_mark_eV": -1.9}, "O 2p": {"electrons_per_atom": 4.9, "centre_eV": -3.86, "lower_mark_eV": -7.9, "upper_mark_eV": -1.2}}, "shares_within_0.3_eV_of_the_valence_band_top_percent": {"O 2p": 55, "V 3d": 41, "P 3p": 2, "the rest": 3}, "shares_within_0.3_eV_of_the_conduction_band_bottom_percent": {"V 3d": 75, "O 2p": 21, "P 3p": 2, "the rest": 2}, "shares_of_the_highest_filled_state_percent": {"V 3d": 55, "O 2p": 41, "P 3p": 1, "the rest": 3}, "shares_of_the_lowest_empty_state_percent": {"V 3d": 76, "O 2p": 21, "P 3p": 2, "the rest": 2}}, "structure": {"cell": {"a": 9.256, "b": 13.602, "c": 7.478, "beta": 112.52}, "sites": [["V", "4e", 0, 0.1365, 0.25], ["P", "8f", 0.051, 0.3374, 0.0919], ["P", "8f", 0.1376, 0.0787, 0.6992], ["O", "4e", 0, 0.391, 0.25], ["O", "4e", 0, 0.8743, 0.25], ["O", "8f", -0.063, 0.3467, 0.8961], ["O", "8f", 0.1196, 0.031, 0.1905], ["O", "8f", 0.1072, 0.2341, 0.179], ["O", "8f", 0.144, 0.1259, 0.5211], ["O", "8f", 0.2121, 0.3933, 0.1213]], "relaxed_in": "r²SCAN+U (U = 1 eV on V)", "starting_structure": "a calculated one from the Materials Project"}, "ground_state": {"method": "r²SCAN+U", "program": "our DFT code", "energy_above_hull_meV_per_atom": 29, "magnetic_order": "antiferromagnetic", "kind_of_order_is_decided_in_this_method": false}, "notes_on_the_results": {"notes": ["What a shell has below the lowest energy that is counted, as in the 2s bands of N, O and F, is left out, so its count can be short. That limit may run through a band here, so the marks and centres of P 3p may depend on it.", "The remaining notes are on the crystal's structure and ground state.", "The crystal's relaxation moved far from the starting structure.", "Another structure of this formula, one from the Materials Project in space group Pbcn, lies 10 meV per atom below the crystal.", "The magnetic order is undecided, since the lowest states are too close to rank with confidence.", "The gap depends on the order: in r²SCAN+U and on the same k-points, another state, with a net moment of 1.0 μB per formula unit, has a gap that is 0.15 eV narrower.", "The electrons with a U may settle in several states, and this is the lowest that a search found in this cell."]}, "run_times": {"this_property": ["Our DFT code, r²SCAN+U single point with density of states (34 atoms, 4×4×4 k-mesh, 8×8×8 k-mesh for the density of states, spin-polarised): 9.3 min on 16 vCPUs (Intel Xeon)."]}}